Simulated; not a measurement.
{"formula": "CsBi(CO3)2", "space_group": "C2/c", "property": "refractive index and optical absorption", "method": {"name": "r²SCAN by independent particles, moved to HSE06's gap, without excitons, local fields, phonons or spin–orbit coupling", "program": "dft", "known_error": "In our tests on 54 crystals with direct gaps over 1.2 eV, it missed the refractive index measured below the gap by 3% on average, while Abbe numbers were about a quarter too high, and absorption near the edge was often only half the measured."}, "notes": ["If p, d or f levels of Bi form a band edge, spin–orbit coupling mixes them, which can brighten a weak or forbidden transition, though not one that parity forbids, and can shrink the spread between polarisations.", "The onsets share the error of HSE06's gap. In our tests on 56 compounds of Tl, Pb or Bi, HSE06 without spin–orbit coupling missed the measured gap by 0.5 eV on average, and was usually too wide.", "Coordinates of k are in the reciprocal axes of the conventional cell.", "The remaining notes are on the crystal's structure and ground state.", "With spin–orbit coupling a gap in r²SCAN is usually too narrow, so it needn't be nearer the real one than the gap without."], "caution": "Some of these results are doubtful; see the notes after them.", "structure": {"cell": {"a": 9.333, "b": 9.734, "c": 7.458, "beta": 111.92}, "sites": [["Cs", "4e", 0, 0.1055, 0.25], ["Bi", "4e", 0, 0.5867, 0.25], ["C", "8f", 0.2145, 0.3853, 0.2504], ["O", "8f", 0.0749, 0.394, 0.1125], ["O", "8f", 0.1918, 0.207, 0.7447], ["O", "8f", 0.2425, 0.4808, 0.3805]], "relaxed_in": "r²SCAN", "starting_structure": "a calculated one from the Alexandria database"}, "values": {"refractive_index_at_long_wavelengths": 1.75, "electronic_permittivity": 3.06, "refractive_index_at_589_nm": 1.78, "refractive_index_at_589_nm_by_polarisation": {"at 17° from c": 1.73, "along b": 1.78, "at 39° from a": 1.82}, "birefringence_at_long_wavelengths": 0.09, "birefringence_at_589_nm": 0.094, "abbe_number": 41, "onset_of_direct_absorption_at_1_per_μm_eV": 5.86, "onset_above_band_gap_eV": 0.1, "onset_of_direct_absorption_at_10_per_μm_eV": 6.17, "direct_absorption_at_589_nm_per_μm": 0, "efficiency_of_an_ideal_solar_cell_0.5_μm_thick_by_direct_absorption_percent": 0.0}, "ground_state": {"method": "r²SCAN", "program": "dft", "energy_above_hull_meV_per_atom": 12, "magnetic_order": "none"}, "notes_on_the_results": {"notes": ["Every transition is moved up by 1.05 eV, which makes the least direct gap 5.83 eV, as in HSE06. The band gap in HSE06 is 5.76 eV, and without phonons nothing is absorbed between the two.", "The transition across r²SCAN's least direct gap, at the zone-boundary point k = (0.5, 0.5, 0), is forbidden or nearly so: its Kane energy 2|p|²/m is under 0.01 eV. The first transition at that point whose mean Kane energy is 1 eV or more lies 0.81 eV higher.", "Some polarisation reaches 1 per μm at 5.83 eV, and at 5.97 eV all of them do, a spread of 0.14 eV. The first polarisation lies at 13° from c and the last at 55° from c, 68° apart.", "Up to 13 eV, the mean ε₂, smoothed by 0.1 eV, has peaks of 3.7 at 6.9 eV, 3.7 at 7.4 eV and 4.2 at 8.9 eV.", "Spin–orbit coupling, which is left out, narrows the least direct gap by 0.97 eV, and may move the onsets by as much.", "The remaining notes are on the crystal's structure and ground state.", "The crystal lies 12 meV per atom above another structure of this formula, one built by analogy with a form of CsGdC₂O₆, in space group P-1.", "Without spin–orbit coupling, a wide gap in r²SCAN of an oxide of Bi is typically within about 10% of the measured edge of absorption."]}, "run_times": {"this_property": ["HSE06 single point with band energies (20 atoms, 18 k-points, bands at 5 k-points): 20 s on 16 vCPUs (Intel Xeon).", "r²SCAN single point with independent-particle optics (20 atoms, 48 k-points, 133 bands, k·p interpolation between the k-points): 54 s on 4 vCPUs (Intel Xeon).", "r²SCAN single point with independent-particle optics (20 atoms, 48 k-points, 1 k-point for the optics, 41 empty bands): 24 s on 4 vCPUs (Intel Xeon).", "Together these used 11 vCPU-minutes."]}}